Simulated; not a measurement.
{"material": "amorphous Si₉₀B₁₀ oxide", "nominal_atomic_percent": {"B": 3.39, "O": 66.1, "Si": 30.51}, "how_its_cells_were_made": "The learned potential PET-MAD-S 1.6 cooled 6 melts of about 100 atoms (starting temperature 4300 to 4500 K) at 120 K/ps, with its pressure corrected to DFT's, to 45% of their starting temperature, and then to 300 K in a few ps. VASP, in r²SCAN+rVV10 without spin, then relaxed each glass's atoms and volume at 0 K. Springs kept the hot anions from pairing. So fast a quench leaves more disorder than a real glass has, and the composition may really crystallise or unmix.", "cell": "Number 5 of 6. One cell's values scatter about the glass's.", "atoms_in_the_cell": {"B": 4, "O": 68, "Si": 31}, "structure": {"method": "A learned potential's quench, last relaxed in r²SCAN+rVV10 by our DFT code.", "cubic_cell_side_angstrom": 11.623, "positions_angstrom": {"B": [[6.38, 6.85, 4.4], [8.95, 9.45, 10.23], [7.29, 8.42, 8.61], [4.62, 4.06, 7.72]], "O": [[7.01, 3.5, 11.28], [0.77, 7.61, 9.48], [7.29, 5.72, 1.08], [5.02, 8.49, 10.94], [10.94, 11.51, 5.19], [1.24, 10.38, 2.16], [5.77, 3.53, 7.2], [0.93, 10.07, 9.12], [0.67, 0.81, 0.62], [10.53, 2.03, 7.98], [9.27, 1.15, 10.09], [0.22, 9.49, 6.62], [7.76, 8.92, 9.78], [9.3, 3.65, 9.65], [5.44, 5.53, 10.91], [1.55, 7.83, 1.61], [1.55, 5.53, 8.09], [9.71, 5.99, 5.08], [9.36, 9.49, 5.65], [10.29, 11.17, 7.77], [2.99, 0.79, 1.92], [0.29, 9.29, 11.54], [10.85, 4.18, 6.56], [0.61, 1.08, 3.19], [11.18, 4.03, 4.0], [2.87, 1.58, 11.06], [8.94, 10.45, 11.19], [8.01, 5.77, 10.17], [0.48, 1.11, 9.71], [0.96, 3.28, 11.34], [5.54, 10.73, 7.97], [1.98, 11.38, 4.87], [9.17, 5.08, 2.71], [5.04, 7.1, 4.58], [10.74, 5.71, 9.53], [1.08, 0.27, 7.4], [6.3, 1.04, 6.35], [2.84, 9.75, 0.25], [5.26, 1.88, 0.89], [7.12, 3.38, 2.24], [1.35, 5.22, 1.54], [3.15, 8.96, 4.5], [2.82, 5.1, 10.98], [6.01, 7.94, 8.5], [2.74, 9.91, 6.93], [7.9, 2.18, 8.02], [0.69, 2.14, 5.52], [1.56, 4.64, 5.58], [3.52, 9.1, 9.24], [8.05, 8.39, 7.48], [6.87, 10.11, 5.8], [11.49, 6.5, 3.19], [4.51, 11.18, 10.44], [2.84, 6.89, 6.1], [7.76, 1.16, 0.65], [2.6, 6.54, 3.54], [6.76, 5.74, 3.66], [3.13, 3.35, 1.29], [11.1, 6.75, 7.2], [3.94, 6.56, 9.14], [5.39, 1.54, 8.78], [8.88, 5.46, 7.68], [3.76, 4.61, 6.85], [4.35, 4.0, 9.06], [6.99, 11.59, 10.02], [7.35, 7.67, 4.97], [10.12, 8.95, 9.73], [4.51, 11.03, 5.44]], "Si": [[2.04, 4.24, 0.48], [3.64, 1.86, 0.87], [6.36, 2.09, 7.59], [5.57, 0.03, 9.32], [8.23, 0.28, 10.98], [3.92, 9.7, 10.72], [0.66, 0.7, 4.76], [2.4, 5.45, 6.7], [0.27, 3.68, 5.42], [7.88, 8.86, 5.94], [1.31, 10.26, 7.55], [1.4, 0.37, 1.99], [0.26, 6.38, 8.59], [3.07, 10.31, 5.39], [1.22, 1.69, 11.01], [10.52, 10.4, 6.3], [4.11, 5.25, 10.05], [0.1, 8.98, 9.98], [9.22, 5.19, 9.26], [6.79, 2.47, 0.9], [11.4, 0.72, 8.28], [3.44, 7.36, 4.66], [7.57, 4.97, 2.48], [10.09, 5.62, 6.6], [4.69, 7.95, 9.4], [6.96, 5.13, 11.24], [9.22, 2.25, 8.91], [5.79, 11.13, 6.39], [1.35, 6.51, 2.51], [10.39, 5.42, 3.71], [1.48, 9.29, 1.0]]}}, "density": {"method": "The volume that VASP's r²SCAN+rVV10 gave after the learned potential's quench.", "known_error": "It was 4% from the measured density (root mean square) in 45 oxide glasses and dense films.", "g_per_cm3": 2.12}, "thermal_conductivity": {"method": "Calculated by the harmonic theory of Allen and Feldman, in r²SCAN+rVV10 without spin, by our plane-wave PAW DFT code. That relaxed the cell's atoms again at its volume, to 0.003 eV/Å, and found its force constants by perturbation theory, at 500 eV and Γ. They were interpolated to 4×4×4 wavevectors, with the long-ranged forces of the Born charges. A mode's diffusivity sums its couplings to the others by the heat flux, and we gave that sum's delta function a Gaussian's standard deviation of 1.5 meV, which is four spacings of the lower half of the modes. The modes have Bose–Einstein statistics, and the structure is frozen at every temperature. Anharmonicity, the long free paths of sound waves, any electrons' heat and a film's interfaces are left out.", "known_error": "It usually reads low, and it failed its check on films. For about 55 bulk oxide glasses at room temperature, it gave a median 0.8 of the measured value, and 0.65 to 1.1 for eight in ten. About a quarter of those were measured as diffusivities, which we multiplied by our own heat capacities. For 19 oxide and nitride films the median was 0.8 too, but that range was 0.5 to 1.6, and it predicted the changes between one laboratory's films no better than assuming none. In–Zn and In–Ga–Zn oxides read 0.45 to 0.75, and no oxide of Hf or Zr could be checked. Other temperatures are nearly unchecked, and the cold values can be much lower still, as Si₃N₄'s was at 100 K.", "at_300_k_w_per_m_k": 0.868, "along_x_y_and_z_at_300_k_w_per_m_k": [0.974, 0.904, 0.724], "by_temperature_w_per_m_k": {"100 K": 0.448, "150 K": 0.61, "200 K": 0.723, "250 K": 0.805, "300 K": 0.868, "400 K": 0.954, "500 K": 1.01, "600 K": 1.04}}, "dielectric_response": {"method": "Perturbation theory in r²SCAN+rVV10 by our DFT code, on a shifted 2×2×2 mesh, with the ions' part from the harmonic modes at Γ. One soft mode can dominate that part in a cell.", "known_error": "These weren't themselves checked against measurements. In 356 oxide cells both constants were a median 2% above those of a method in VASP, whose static constant erred by about 25% against measured oxides. That one was 1.6 to 1.8 times too high for five of nine films with much La or Zr, and only 0.4 to 0.6 of the four highest measured constants, those of Nb₂O₅, SrTa₂O₆, LaLuO₃ and a bismuth borate.", "electronic_dielectric_constant": 2.09, "static_dielectric_constant": 3.58, "mean_born_charges_e": {"B": 2.3, "O": -1.57, "Si": 3.15}}, "run_times": ["r²SCAN+rVV10 relaxation, perturbation theory with a field and Allen–Feldman sums in our DFT code (103 atoms): 558 s on 16 vCPUs (AMD EPYC)."]}